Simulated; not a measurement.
{"formula": "NiFe3V2(PO4)6", "space_group": "P1", "property": "Bader charges", "method": {"name": "r²SCAN+U (U = 2.4 eV on Ni, 2.5 eV on Fe and 1 eV on V), with Bader's analysis of the density", "program": "our DFT code", "known_error": "In our tests on over 100 crystals, our DFT code's and VASP's mean charges of an element differed by 0.01 e in the median, and by about 0.3 e at most, in perchlorates, where our DFT code's match a calculation with all the electrons."}, "notes": ["Sites are numbered by element in the order of the structure's list, and are given only where an element's atoms differ by 0.05 e or more.", "A Bader charge is not an oxidation state: in a salt it's usually smaller, and in an alloy it also counts how the atoms share the space.", "Our own script averages the atoms' charges, and gives any maximum of the density on a bond between two like atoms of a non-metal or metalloid to those atoms.", "The remaining notes are on the crystal's structure and ground state.", "In our tests on oxides, the gap in r²SCAN with a U missed measured ones by 0.5 eV on average, and was about as often too wide as too narrow.", "r²SCAN+U can choose the wrong magnetic order, or give one to a crystal that really has none.", "With a U, an order of the d orbitals can distort a crystal far more than it really does."], "caution": "The crystal's structure or ground state is in some doubt; see the notes after the results.", "values": {"mean_charges_e": {"Ni": 1.46, "Fe": 2.04, "V": 2.18, "P": 3.89, "O": -1.47}, "charges_of_unlike_sites_e": {"V1": 2.08, "V2": 2.27, "O1": -1.51, "O2": -1.41, "O3": -1.48, "O4": -1.49, "O5": -1.49, "O6": -1.51, "O7": -1.48, "O8": -1.49, "O9": -1.49, "O10": -1.47, "O11": -1.49, "O12": -1.48, "O13": -1.49, "O14": -1.47, "O15": -1.42, "O16": -1.48, "O17": -1.49, "O18": -1.41, "O19": -1.42, "O20": -1.51, "O21": -1.48, "O22": -1.41, "O23": -1.42, "O24": -1.49}, "mean_basin_volumes_Å3": {"Ni": 8.7, "Fe": 7.6, "V": 8.2, "P": 2.8, "O": 14.7}}, "structure": {"cell": {"a": 8.231, "b": 8.255, "c": 8.288, "alpha": 62.53, "beta": 62.58, "gamma": 62.77}, "sites": [["Ni", "1a", 0, 0, 0], ["Fe", "1a", 0.2099, 0.2087, 0.2063], ["Fe", "1a", 0.5016, 0.5021, 0.503], ["Fe", "1a", 0.7101, 0.7085, 0.707], ["V", "1a", 0.3574, 0.3569, 0.3558], ["V", "1a", 0.8571, 0.8567, 0.8562], ["P", "1a", 0.1055, 0.4054, 0.8069], ["P", "1a", 0.3074, 0.9063, 0.6034], ["P", "1a", 0.4037, 0.8064, 0.1045], ["P", "1a", 0.6048, 0.3044, 0.9041], ["P", "1a", 0.8069, 0.1048, 0.404], ["P", "1a", 0.9063, 0.6045, 0.3043], ["O", "1a", 0.0296, 0.2548, 0.8441], ["O", "1a", 0.1006, 0.9133, 0.7535], ["O", "1a", 0.1124, 0.457, 0.2863], ["O", "1a", 0.179, 0.3659, 0.9627], ["O", "1a", 0.2554, 0.4309, 0.602], ["O", "1a", 0.2547, 0.8412, 0.0283], ["O", "1a", 0.2899, 0.1113, 0.4544], ["O", "1a", 0.3576, 0.7521, 0.5241], ["O", "1a", 0.3608, 0.9618, 0.18], ["O", "1a", 0.4266, 0.6003, 0.2561], ["O", "1a", 0.4569, 0.2855, 0.1079], ["O", "1a", 0.4617, 0.8646, 0.6807], ["O", "1a", 0.5275, 0.3506, 0.7497], ["O", "1a", 0.5997, 0.2548, 0.4283], ["O", "1a", 0.6137, 0.7961, 0.9531], ["O", "1a", 0.6812, 0.461, 0.8598], ["O", "1a", 0.752, 0.5247, 0.3519], ["O", "1a", 0.7568, 0.0985, 0.9121], ["O", "1a", 0.7964, 0.9523, 0.6128], ["O", "1a", 0.8433, 0.0296, 0.2544], ["O", "1a", 0.8623, 0.6805, 0.4598], ["O", "1a", 0.9142, 0.7557, 0.0988], ["O", "1a", 0.9519, 0.6146, 0.7964], ["O", "1a", 0.9627, 0.1806, 0.3629]], "relaxed_in": "r²SCAN+U (U = 2.4 eV on Ni, 2.5 eV on Fe and 1 eV on V)", "starting_structure": "a calculated one from the Alexandria database"}, "ground_state": {"method": "r²SCAN+U", "program": "our DFT code", "energy_above_hull_meV_per_atom": 79, "magnetic_order": "ferrimagnetic"}, "notes_on_the_results": {"notes": ["The remaining notes are on the crystal's structure and ground state.", "The crystal's structure is within 0.1 Å of space group R3.", "The crystal's relaxation began in space group R3 with 36 atoms in the primitive cell, and didn't keep that symmetry."]}, "run_times": {"this_property": ["Our DFT code, r²SCAN+U single point with Bader charges (36 atoms, 5×5×5 k-mesh, spin-polarised): 3.5 min on 16 vCPUs (AMD EPYC)."]}}